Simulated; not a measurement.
{"series": "ZrO2 with 4 Al on cation sites and 2 anion vacancies, in a cell of 32 formula units, as a (111) film", "what_changes": "the strain", "about": "These values are gathered from the members' own records, and the series may have further members that aren't given here. A pair of members is compared in the methods that have both. The methods disagree on it if two put it in opposite orders, each by more than any stated margin, and it's otherwise too close to tell if one is within that margin. Signs are counted likewise. A percentage is null where the mean size is within the margin. Agreement between methods doesn't show that they're right.", "quantities": [{"quantity": "the monoclinic (P2₁/c) phase's energy over that of the polar phase in the film's named orientation, in meV per formula unit"}, {"quantity": "the tetragonal (P4₂/nmc) phase's energy over that of the polar phase in the film's named orientation, in meV per formula unit"}, {"quantity": "the best-oriented polar phase's energy over that of the polar phase in the film's named orientation, in meV per formula unit"}, {"quantity": "the polar phase's gap, in eV", "methods_and_checks": ["DFT, from structures that the learned potential PET-MAD proposed. Each semilocal functional has its own relaxations, and any other method is a single point on those of r²SCAN+rVV10. A film is a bulk cell, strained from its own composition's stress-free polar phase. The gap counts a defect's level. The nearest checks against measurements follow. The HSE06 gap, against a film of Hf0.5Zr0.5O2: 6% too high on 1 value (mark 10%). This met our marks."], "agreement": {"margin": 0.03, "all methods": {"on_each_pair's_order": {"agree": 0, "disagree": 0, "too_close_to_tell": 1}}, "r²SCAN against r²SCAN+rVV10": {"on_each_pair's_order": {"agree": 0, "disagree": 0, "too_close_to_tell": 1}, "mean_difference": 0.025, "mean_absolute_difference_as_percent_of_the_mean_size": 0.6}, "PBEsol against r²SCAN+rVV10": {"on_each_pair's_order": {"agree": 0, "disagree": 0, "too_close_to_tell": 1}, "mean_difference": -0.49, "mean_absolute_difference_as_percent_of_the_mean_size": 11.5}, "LDA against r²SCAN+rVV10": {"on_each_pair's_order": {"agree": 0, "disagree": 0, "too_close_to_tell": 1}, "mean_difference": -0.49, "mean_absolute_difference_as_percent_of_the_mean_size": 11.5}, "HSE06 against r²SCAN+rVV10": {"on_each_pair's_order": {"agree": 1, "disagree": 0}, "mean_difference": 1.12, "mean_absolute_difference_as_percent_of_the_mean_size": 26.5}}}]}